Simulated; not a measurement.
{"formula": "GdCo2CmO6", "space_group": "Pmc2_1", "property": "magnetic ground state among collinear orders", "method": {"name": "r²SCAN+U (U = 2.3 eV on Co)", "program": "dft", "known_error": "On oxides and halides with a U in our tests, it told rightly whether a magnet has a net moment or is an antiferromagnet in 158 of 184, missed measured ordered moments by 0.3 μB on average, and gave an order to 10 of 11 that really have none."}, "notes": ["The moments are spins alone, and a site's is that within a sphere whose radius is about 0.4 of its atom's shortest bond.", "The values with spin–orbit coupling rest on a further run, with no atom moved and the spins started along c. All the others leave it out.", "Nearly all the compounds of Cm from which the hull is built are copies of like elements' compounds, so a missing competing phase is likelier than usual.", "In our tests on oxides, the gap in r²SCAN with a U missed measured ones by 0.5 eV on average, and was about as often too wide as too narrow.", "With spin–orbit coupling a gap in r²SCAN+U is usually too narrow, so it needn't be nearer the real one than the gap without."], "caution": "Some of these results are doubtful; see the notes after them.", "structure": {"cell": {"a": 7.508, "b": 5.288, "c": 5.409}, "sites": [["Gd", "2a", 0, 0.2373, 0], ["Co", "4c", 0.2475, 0.2503, 0.4457], ["Cm", "2b", 0.5, 0.2619, 0.895], ["O", "2a", 0, 0.3371, 0.4243], ["O", "2b", 0.5, 0.1703, 0.4613], ["O", "4c", 0.202, 0.0433, 0.7362], ["O", "4c", 0.2903, 0.4557, 0.1545]], "relaxed_in": "r²SCAN+U (U = 2.3 eV on Co)", "starting_structure": "a guess, made by putting other elements into another crystal's structure, with its cell estimated from like compounds, by learned potentials and a fit to DFT's volumes"}, "values": {"magnetic_order": "antiferromagnetic", "kind_of_order_is_decided_in_this_method": true, "net_moment_μB_per_formula_unit": 0.0, "site_moments_μB": {"Gd": [6.86, -6.86], "Cm": [6.36, -6.36]}, "with_spin_orbit": {"sizes_of_spin_moments_μB": {"Gd": 6.83, "Cm": 6.17}}, "without_it_on_the_same_k_points": {"sizes_of_spin_moments_μB": {"Gd": 6.86, "Cm": 6.36}}, "list_of_orders": [{"order": "the ground state's order (spins opposed in all of the Cm–Cm pairs at 3.70 Å, all at 3.87 Å, none at 5.29 Å, all of the Gd–Gd pairs at 3.69 Å and all of the Cm–Gd pairs at 3.80 Å)", "energy_meV_per_magnetic_atom": -6.2}, {"order": "spins opposed in all of the Cm–Cm pairs at 3.70 Å, all at 3.87 Å, none at 5.29 Å, all of the Gd–Gd pairs at 3.69 Å and half of the Cm–Gd pairs at 3.80 Å", "energy_meV_per_magnetic_atom": -5.0}, {"order": "spins opposed in all of the Cm–Cm pairs at 3.70 Å, all at 3.87 Å, none at 5.29 Å, none of the Gd–Gd pairs at 3.69 Å and half of the Cm–Gd pairs at 3.80 Å", "energy_meV_per_magnetic_atom": -4.5}, {"order": "spins opposed in all of the Cm–Cm pairs at 3.70 Å, none at 3.87 Å, all at 5.29 Å, none of the Gd–Gd pairs at 3.69 Å and all of the Cm–Gd pairs at 3.80 Å", "energy_meV_per_magnetic_atom": -3.7}, {"order": "parallel spins", "energy_meV_per_magnetic_atom": 0}, {"order": "Cm opposed to Gd (spins opposed in none of the Cm–Cm pairs at 3.70 Å, none at 3.87 Å, none at 5.29 Å, none of the Gd–Gd pairs at 3.69 Å and all of the Cm–Gd pairs at 3.80 Å)", "energy_meV_per_magnetic_atom": 1.3}]}, "ground_state": {"method": "r²SCAN+U", "program": "dft", "energy_above_hull_meV_per_atom": 21}, "notes_on_the_results": {"notes": ["By their coarse meshes of k-points, the list's energies can be several meV off.", "One compound that might be among its lowest competing phases, Co₃Cm₄O₁₀ (structure by analogy, space group P2_1/c, with 68 atoms in its primitive cell), went uncalculated, so the energy above the hull may be too low.", "Cm spins are opposed in all of the Cm–Cm pairs at 3.70 Å and in all at 3.87 Å. Gd spins are opposed in all of the Gd–Gd pairs at 3.69 Å and in all at 3.88 Å. The spins form alternating (101) layers, 2.2 Å apart. The pairs of Cm spins that O bridges at over 140° are Cm–O–Cm at 5.29 Å (164°), all parallel.", "This is the lowest state found from 26 collinear starts. The list's distances and energies, per Gd or Cm atom, are from rougher runs with fewer k-points, on the structure relaxed from parallel spins. With the two compared states relaxed and with the full k-points, this state lies 6.5 meV per Gd or Cm atom below parallel spins. The list leaves out further states, from −3.9 up.", "A run that starts from free atoms' orbitals, with high parallel spins, ends instead in a metal. Before DFT's relaxation, which may have begun from a structure that a learned potential had relaxed, that lies 24 meV per atom above the lowest state that a search of the orbitals finds."]}}